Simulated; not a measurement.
{"formula": "KrF2", "space_group": "P4_2/mnm", "property": "Bader charges", "method": {"name": "r²SCAN+rVV10, with Bader's analysis of the density", "program": "our DFT code", "known_error": "In our tests on over 100 crystals, our DFT code's and VASP's mean charges of an element differed by 0.01 e in the median, and by about 0.3 e at most, in perchlorates, where our DFT code's match a calculation with all the electrons."}, "notes": ["A Bader charge is not an oxidation state: in a salt it's usually smaller, and in an alloy it also counts how the atoms share the space.", "Our own script averages the atoms' charges, and gives any maximum of the density on a bond between two like atoms of a non-metal or metalloid to those atoms.", "The remaining notes are on the crystal's structure and ground state.", "A real form can lie above another if it is made at high pressure or temperature. DFT can also misrank two forms, as r²SCAN puts rutile above anatase, and hcp Co above bcc.", "In a crystal of molecules, the gap in r²SCAN+rVV10 was typically 35 to 45% narrower than by G₀W₀ in our tests."], "values": {"mean_charges_e": {"Kr": 0.98, "F": -0.49}, "mean_basin_volumes_Å3": {"Kr": 24.6, "F": 16.4}}, "structure": {"cell": {"a": 4.481, "c": 5.732}, "sites": [["Kr", "2a", 0, 0, 0], ["F", "4f", 0.2998, 0.2998, 0]], "relaxed_in": "r²SCAN+rVV10", "starting_structure": "a calculated one from the Materials Project"}, "ground_state": {"method": "r²SCAN+rVV10", "program": "our DFT code", "energy_above_hull_meV_per_atom": 19, "magnetic_order": "none"}, "notes_on_the_results": {"notes": ["The remaining notes are on the crystal's structure and ground state.", "The crystal lies 19 meV per atom above another structure of this formula, a measured one (COD 4319839) in space group I4/mmm."]}, "run_times": {"this_property": ["Our DFT code, r²SCAN+rVV10 single point with Bader charges (6 atoms, 360 k-points): 10 s on 4 vCPUs (Intel Xeon)."]}}